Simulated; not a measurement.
{"material": "amorphous La₀.₉Zr₀.₁O₁.₅₅ on GaN", "family": "amorphous insulators on GaN and silicon carbide", "design": {"channel": "GaN", "host": "La", "guest": "Zr", "share": 0.1, "nitrogen": 0}, "what": "one periodic stack of partly crystallised La₀.₉Zr₀.₁O₁.₅₅ and GaN(0001), with two interfaces", "formula": "Ga120La34Zr4H18N120O68", "method": "Quenched from the melt with the learned potential PET-MAD, and partly relaxed in r²SCAN with the channel's inner planes held. The barriers use this stack's line-up, HSE06 edges for the channel, and dielectric-dependent PBE0 edges for the vibrating glass. The channel is two mirrored halves, whose backs are capped with hydrogen and face each other across a gap.", "check_against_measurements": {"summary": "Barriers for holes were compared with 18 photoemission values from three groups, mostly of simple oxides on GaN. A change of insulator within one group's values was 0.63 eV off, against 1.03 eV for predicting no change, but among the metal oxides alone it was hardly better than predicting no change. Barriers for electrons failed the same check (1.6 eV off, no better than no change), and oxynitrides, the interface's own dipole and the other properties are unchecked.", "properties": {"barrier for holes": {"bar": "missed, with an error in a change of 0.63 eV, where 0.5 was allowed and predicting no change gives 1.03", "least_change_taken_as_resolved": "0.65 eV"}}, "failed": {"barrier for electrons": "an error in a change of 1.63 eV, against a bar of 0.50 and 1.60 for predicting no change"}}, "known_limit": "Against 12 measured cases on GaN and SiC, ten of this method's conduction edges were within about 0.8 eV, as often high as low. MgO's was about 3 eV too low, and that of an oxide of Al and Ti 1.5 eV too high. So a change in the barrier for electrons between insulators was no better than predicting none.", "caveats": ["By our own rule, a cell is partly crystallised if its cations' strongest Bragg peak is over half a perfect crystal's. Glassy ones have 0.15 to 0.4 of it, and some lie between.", "The hybrid's gaps of these glasses can miss those of real films by about 2 eV either way. Silica's is 9.9 eV against a measured 8.9 (Afanas'ev and Stesmans, 2000), and MgO's barriers on GaN are 2.3 eV for holes and 0.1 for electrons, against a measured 1.2 and 2.8 (Supardan and colleagues, 2019)."], "against_photoemission": "This very pair wasn't compared. In the check's La₂O₃ on GaN, the barrier for holes is 0.97 eV below one group's measured value. This design may miss by another amount.", "quench_ps": 13.8, "partly_crystallised": true, "strongest_bragg_peak_of_the_cations": 0.596, "barriers_ev": {"electrons": 1.624, "holes": 0.336}, "r2scan_gap_at_one_k_point_ev": 2.049, "largest_force_left_ev_angstrom": 0.746, "structure_from_learned_potential": {"lattice_angstrom": [[9.567, 5.524, 0.0], [-9.567, 5.524, 0.0], [0.0, 0.0, 48.211]], "sites_fractional": [["Ga", 0.0114, 0.5012, 0.5829], ["Ga", 0.1601, 0.8296, 0.582], ["Ga", 0.9929, 0.9934, 0.5821], ["Ga", 0.166, 0.3275, 0.5831], ["Ga", 0.3342, 0.6699, 0.5725], ["Ga", 0.3252, 0.1588, 0.5826], ["Ga", 0.5011, 0.5037, 0.5843], ["Ga", 0.6652, 0.836, 0.5826], ["Ga", 0.4938, 0.003, 0.5834], ["Ga", 0.6664, 0.3347, 0.5847], ["Ga", 0.8357, 0.6648, 0.5728], ["Ga", 0.8316, 0.1666, 0.5857], ["N", 0.1665, 0.668, 0.567], ["N", 0.3273, 0.9954, 0.5683], ["N", 0.1611, 0.1607, 0.5688], ["N", 0.3338, 0.5004, 0.5692], ["N", 0.5013, 0.8384, 0.5684], ["N", 0.497, 0.3335, 0.5708], ["N", 0.6671, 0.6675, 0.5691], ["N", 0.8294, 0.0012, 0.5692], ["N", 0.6654, 0.1682, 0.5705], ["N", 0.8383, 0.4973, 0.5696], ["N", 0.9989, 0.8334, 0.5665], ["N", 0.9996, 0.3292, 0.5697], ["Ga", 0.1641, 0.6669, 0.5266], ["Ga", 0.333, 0.9998, 0.5282], ["Ga", 0.1662, 0.1657, 0.5284], ["Ga", 0.3329, 0.497, 0.5275], ["Ga", 0.5028, 0.8371, 0.5271], ["Ga", 0.4996, 0.3327, 0.5293], ["Ga", 0.6644, 0.6668, 0.5274], ["Ga", 0.8335, 0.0015, 0.5287], ["Ga", 0.6674, 0.1669, 0.5294], ["Ga", 0.8336, 0.4963, 0.5276], ["Ga", 0.0022, 0.8361, 0.5264], ["Ga", 0.9994, 0.3313, 0.529], ["N", 0.0, 0.5, 0.5148], ["N", 0.1667, 0.8333, 0.5148], ["N", 0.0, 0.0, 0.5148], ["N", 0.1667, 0.3333, 0.5148], ["N", 0.3333, 0.6667, 0.5148], ["N", 0.3333, 0.1667, 0.5148], ["N", 0.5, 0.5, 0.5148], ["N", 0.6667, 0.8333, 0.5148], ["N", 0.5, 0.0, 0.5148], ["N", 0.6667, 0.3333, 0.5148], ["N", 0.8333, 0.6667, 0.5148], ["N", 0.8333, 0.1667, 0.5148], ["Ga", 0.0, 0.5, 0.4742], ["Ga", 0.1667, 0.8333, 0.4742], ["Ga", 0.0, 0.0, 0.4742], ["Ga", 0.1667, 0.3333, 0.4742], ["Ga", 0.3333, 0.6667, 0.4742], ["Ga", 0.3333, 0.1667, 0.4742], ["Ga", 0.5, 0.5, 0.4742], ["Ga", 0.6667, 0.8333, 0.4742], ["Ga", 0.5, 0.0, 0.4742], ["Ga", 0.6667, 0.3333, 0.4742], ["Ga", 0.8333, 0.6667, 0.4742], ["Ga", 0.8333, 0.1667, 0.4742], ["N", 0.1667, 0.6667, 0.461], ["N", 0.3333, 1.0, 0.461], ["N", 0.1667, 0.1667, 0.461], ["N", 0.3333, 0.5, 0.461], ["N", 0.5, 0.8333, 0.461], ["N", 0.5, 0.3333, 0.461], ["N", 0.6667, 0.6667, 0.461], ["N", 0.8333, 1.0, 0.461], ["N", 0.6667, 0.1667, 0.461], ["N", 0.8333, 0.5, 0.461], ["N", 0.0, 0.8333, 0.461], ["N", 1.0, 0.3333, 0.461], ["Ga", 0.1667, 0.6667, 0.4204], ["Ga", 0.3333, 1.0, 0.4204], ["Ga", 0.1667, 0.1667, 0.4204], ["Ga", 0.3333, 0.5, 0.4204], ["Ga", 0.5, 0.8333, 0.4204], ["Ga", 0.5, 0.3333, 0.4204], ["Ga", 0.6667, 0.6667, 0.4204], ["Ga", 0.8333, 1.0, 0.4204], ["Ga", 0.6667, 0.1667, 0.4204], ["Ga", 0.8333, 0.5, 0.4204], ["Ga", 0.0, 0.8333, 0.4204], ["Ga", 1.0, 0.3333, 0.4204], ["N", 0.0, 0.5, 0.4071], ["N", 0.1667, 0.8333, 0.4071], ["N", 0.0, 0.0, 0.4071], ["N", 0.1667, 0.3333, 0.4071], ["N", 0.3333, 0.6667, 0.4071], ["N", 0.3333, 0.1667, 0.4071], ["N", 0.5, 0.5, 0.4071], ["N", 0.6667, 0.8333, 0.4071], ["N", 0.5, 0.0, 0.4071], ["N", 0.6667, 0.3333, 0.4071], ["N", 0.8333, 0.6667, 0.4071], ["N", 0.8333, 0.1667, 0.4071], ["Ga", 0.0, 0.5, 0.3665], ["Ga", 0.1667, 0.8333, 0.3665], ["Ga", 0.0, 0.0, 0.3665], ["Ga", 0.1667, 0.3333, 0.3665], ["Ga", 0.3333, 0.6667, 0.3665], ["Ga", 0.3333, 0.1667, 0.3665], ["Ga", 0.5, 0.5, 0.3665], ["Ga", 0.6667, 0.8333, 0.3665], ["Ga", 0.5, 0.0, 0.3665], ["Ga", 0.6667, 0.3333, 0.3665], ["Ga", 0.8333, 0.6667, 0.3665], ["Ga", 0.8333, 0.1667, 0.3665], ["N", 0.1667, 0.6667, 0.3532], ["N", 0.3333, 1.0, 0.3532], ["N", 0.1667, 0.1667, 0.3532], ["N", 0.3333, 0.5, 0.3532], ["N", 0.5, 0.8333, 0.3532], ["N", 0.5, 0.3333, 0.3532], ["N", 0.6667, 0.6667, 0.3532], ["N", 0.8333, 1.0, 0.3532], ["N", 0.6667, 0.1667, 0.3532], ["N", 0.8333, 0.5, 0.3532], ["N", 0.0, 0.8333, 0.3532], ["N", 1.0, 0.3333, 0.3532], ["H", 0.3333, 1.0, 0.3321], ["H", 0.1667, 0.1667, 0.3321], ["H", 0.3333, 0.5, 0.3321], ["H", 0.5, 0.8333, 0.3321], ["H", 0.6667, 0.6667, 0.3321], ["H", 0.6667, 0.1667, 0.3321], ["H", 0.8333, 0.5, 0.3321], ["H", 0.0, 0.8333, 0.3321], ["H", 1.0, 0.3333, 0.3321], ["Ga", 0.9905, 0.4865, 0.9992], ["Ga", 0.1666, 0.8331, 0.9985], ["Ga", 0.9992, 0.0006, 0.9995], ["Ga", 0.1711, 0.3381, 0.999], ["Ga", 0.3306, 0.6672, 0.0091], ["Ga", 0.3338, 0.1677, 0.9981], ["Ga", 0.5077, 0.502, 0.0001], ["Ga", 0.6574, 0.8276, 0.0005], ["Ga", 0.5014, 0.0028, 0.9987], ["Ga", 0.6648, 0.3366, 0.9976], ["Ga", 0.8392, 0.6652, 0.9979], ["Ga", 0.8343, 0.1651, 0.0088], ["N", 0.1583, 0.6595, 0.0129], ["N", 0.3335, 0.0009, 0.0123], ["N", 0.1675, 0.1685, 0.0123], ["N", 0.3398, 0.5033, 0.0138], ["N", 0.4968, 0.8366, 0.0147], ["N", 0.4989, 0.3318, 0.0131], ["N", 0.6729, 0.668, 0.0131], ["N", 0.8279, 0.9941, 0.0138], ["N", 0.6684, 0.1711, 0.0129], ["N", 0.8307, 0.4974, 0.0129], ["N", 0.0018, 0.8347, 0.0125], ["N", 0.0034, 0.3308, 0.0147], ["Ga", 0.163, 0.6662, 0.0545], ["Ga", 0.3329, 0.0004, 0.053], ["Ga", 0.1673, 0.1666, 0.0531], ["Ga", 0.3346, 0.4981, 0.0548], ["Ga", 0.502, 0.8362, 0.0552], ["Ga", 0.4997, 0.3325, 0.0535], ["Ga", 0.6682, 0.6663, 0.0535], ["Ga", 0.8333, 0.9972, 0.0549], ["Ga", 0.6647, 0.1679, 0.0544], ["Ga", 0.8321, 0.4997, 0.0533], ["Ga", 0.9998, 0.833, 0.0532], ["Ga", 0.0027, 0.3354, 0.0551], ["N", 0.0, 0.5, 0.0671], ["N", 0.1667, 0.8333, 0.0671], ["N", 0.0, 0.0, 0.0671], ["N", 0.1667, 0.3333, 0.0671], ["N", 0.3333, 0.6667, 0.0671], ["N", 0.3333, 0.1667, 0.0671], ["N", 0.5, 0.5, 0.0671], ["N", 0.6667, 0.8333, 0.0671], ["N", 0.5, 0.0, 0.0671], ["N", 0.6667, 0.3333, 0.0671], ["N", 0.8333, 0.6667, 0.0671], ["N", 0.8333, 0.1667, 0.0671], ["Ga", 0.0, 0.5, 0.1077], ["Ga", 0.1667, 0.8333, 0.1077], ["Ga", 0.0, 0.0, 0.1077], ["Ga", 0.1667, 0.3333, 0.1077], ["Ga", 0.3333, 0.6667, 0.1077], ["Ga", 0.3333, 0.1667, 0.1077], ["Ga", 0.5, 0.5, 0.1077], ["Ga", 0.6667, 0.8333, 0.1077], ["Ga", 0.5, 0.0, 0.1077], ["Ga", 0.6667, 0.3333, 0.1077], ["Ga", 0.8333, 0.6667, 0.1077], ["Ga", 0.8333, 0.1667, 0.1077], ["N", 0.1667, 0.6667, 0.121], ["N", 0.3333, 1.0, 0.121], ["N", 0.1667, 0.1667, 0.121], ["N", 0.3333, 0.5, 0.121], ["N", 0.5, 0.8333, 0.121], ["N", 0.5, 0.3333, 0.121], ["N", 0.6667, 0.6667, 0.121], ["N", 0.8333, 1.0, 0.121], ["N", 0.6667, 0.1667, 0.121], ["N", 0.8333, 0.5, 0.121], ["N", 0.0, 0.8333, 0.121], ["N", 1.0, 0.3333, 0.121], ["Ga", 0.1667, 0.6667, 0.1616], ["Ga", 0.3333, 1.0, 0.1616], ["Ga", 0.1667, 0.1667, 0.1616], ["Ga", 0.3333, 0.5, 0.1616], ["Ga", 0.5, 0.8333, 0.1616], ["Ga", 0.5, 0.3333, 0.1616], ["Ga", 0.6667, 0.6667, 0.1616], ["Ga", 0.8333, 1.0, 0.1616], ["Ga", 0.6667, 0.1667, 0.1616], ["Ga", 0.8333, 0.5, 0.1616], ["Ga", 0.0, 0.8333, 0.1616], ["Ga", 1.0, 0.3333, 0.1616], ["N", 0.0, 0.5, 0.1749], ["N", 0.1667, 0.8333, 0.1749], ["N", 0.0, 0.0, 0.1749], ["N", 0.1667, 0.3333, 0.1749], ["N", 0.3333, 0.6667, 0.1749], ["N", 0.3333, 0.1667, 0.1749], ["N", 0.5, 0.5, 0.1749], ["N", 0.6667, 0.8333, 0.1749], ["N", 0.5, 0.0, 0.1749], ["N", 0.6667, 0.3333, 0.1749], ["N", 0.8333, 0.6667, 0.1749], ["N", 0.8333, 0.1667, 0.1749], ["Ga", 0.0, 0.5, 0.2155], ["Ga", 0.1667, 0.8333, 0.2155], ["Ga", 0.0, 0.0, 0.2155], ["Ga", 0.1667, 0.3333, 0.2155], ["Ga", 0.3333, 0.6667, 0.2155], ["Ga", 0.3333, 0.1667, 0.2155], ["Ga", 0.5, 0.5, 0.2155], ["Ga", 0.6667, 0.8333, 0.2155], ["Ga", 0.5, 0.0, 0.2155], ["Ga", 0.6667, 0.3333, 0.2155], ["Ga", 0.8333, 0.6667, 0.2155], ["Ga", 0.8333, 0.1667, 0.2155], ["N", 0.1667, 0.6667, 0.2288], ["N", 0.3333, 1.0, 0.2288], ["N", 0.1667, 0.1667, 0.2288], ["N", 0.3333, 0.5, 0.2288], ["N", 0.5, 0.8333, 0.2288], ["N", 0.5, 0.3333, 0.2288], ["N", 0.6667, 0.6667, 0.2288], ["N", 0.8333, 1.0, 0.2288], ["N", 0.6667, 0.1667, 0.2288], ["N", 0.8333, 0.5, 0.2288], ["N", 0.0, 0.8333, 0.2288], ["N", 1.0, 0.3333, 0.2288], ["H", 0.3333, 1.0, 0.2499], ["H", 0.1667, 0.1667, 0.2499], ["H", 0.3333, 0.5, 0.2499], ["H", 0.5, 0.8333, 0.2499], ["H", 0.6667, 0.6667, 0.2499], ["H", 0.6667, 0.1667, 0.2499], ["H", 0.8333, 0.5, 0.2499], ["H", 0.0, 0.8333, 0.2499], ["H", 1.0, 0.3333, 0.2499], ["O", 0.9263, 0.5681, 0.6814], ["O", 0.3447, 0.3981, 0.9176], ["O", 0.5748, 0.0913, 0.9057], ["La", 0.4694, 0.3258, 0.6438], ["O", 0.5616, 0.3198, 0.688], ["O", 0.4319, 0.3703, 0.8253], ["La", 0.7124, 0.3694, 0.7962], ["O", 0.6135, 0.7977, 0.964], ["O", 0.5465, 0.0944, 0.8126], ["La", 0.3448, 0.3539, 0.8714], ["La", 0.9254, 0.2783, 0.8681], ["La", 0.9414, 0.5684, 0.7262], ["O", 0.6592, 0.9792, 0.7669], ["O", 0.5293, 0.0216, 0.9618], ["La", 0.1542, 0.376, 0.7119], ["O", 0.3579, 0.7772, 0.6644], ["O", 0.9607, 0.9511, 0.619], ["O", 0.3209, 0.9443, 0.8561], ["O", 0.7136, 0.6636, 0.8439], ["La", 0.3668, 0.7892, 0.7115], ["O", 0.0721, 0.9127, 0.8213], ["O", 0.8296, 0.1661, 0.6246], ["O", 0.8661, 0.4087, 0.9027], ["O", 0.5602, 0.3674, 0.8957], ["O", 0.1178, 0.3055, 0.7759], ["La", 0.4066, 0.6183, 0.9382], ["La", 0.8883, 0.1766, 0.7562], ["O", 0.5936, 0.7106, 0.9096], ["La", 0.7626, 0.2223, 0.9361], ["O", 0.0625, 0.5096, 0.6193], ["O", 0.7204, 0.0596, 0.853], ["O", 0.6474, 0.5758, 0.7885], ["O", 0.3552, 0.8119, 0.7657], ["O", 0.6428, 0.8188, 0.6205], ["Zr", 0.5288, 0.5877, 0.8212], ["O", 0.7, 0.6807, 0.6871], ["La", 0.7644, 0.8848, 0.7125], ["Zr", 0.4901, 0.3454, 0.9364], ["La", 0.8799, 0.7646, 0.7892], ["La", 0.2402, 0.6888, 0.8643], ["O", 0.2769, 0.7122, 0.9157], ["O", 0.6409, 0.329, 0.9591], ["O", 0.3082, 0.3015, 0.7279], ["O", 0.531, 0.7074, 0.7348], ["O", 0.3392, 0.179, 0.9591], ["O", 0.2431, 0.1027, 0.7783], ["O", 0.8791, 0.8642, 0.8921], ["La", 0.3006, 0.9394, 0.8031], ["O", 0.7405, 0.3624, 0.846], ["O", 0.6785, 0.3647, 0.6227], ["La", 0.0299, 0.6171, 0.9332], ["O", 0.1796, 0.8172, 0.9612], ["O", 0.5209, 0.5026, 0.9617], ["O", 0.4283, 0.5963, 0.8572], ["La", 0.7883, 0.5376, 0.875], ["Zr", 0.6995, 0.0373, 0.8107], ["La", 0.8867, 0.4018, 0.6499], ["La", 0.7834, 0.7495, 0.6426], ["O", 0.5639, 0.3155, 0.7559], ["O", 0.9312, 0.1905, 0.9116], ["O", 0.9766, 0.0107, 0.9622], ["La", 0.5325, 0.4964, 0.7103], ["O", 0.3131, 0.1349, 0.6206], ["Zr", 0.5, 0.7686, 0.7725], ["O", 0.0378, 0.7021, 0.884], ["La", 0.124, 0.192, 0.9324], ["O", 0.3391, 0.9825, 0.7144], ["O", 0.069, 0.3653, 0.6689], ["O", 0.383, 0.5676, 0.79], ["O", 0.4709, 0.9942, 0.621], ["O", 0.1903, 0.3774, 0.9625], ["La", 0.5754, 0.1745, 0.7206], ["O", 0.511, 0.5271, 0.6224], ["O", 0.8638, 0.6673, 0.9598], ["O", 0.1615, 0.0525, 0.6759], ["La", 0.5395, 0.1473, 0.8638], ["O", 0.1119, 0.7922, 0.6181], ["La", 0.6248, 0.9745, 0.6496], ["La", 0.797, 0.8107, 0.9383], ["O", 0.2275, 0.7203, 0.818], ["O", 0.2008, 0.3278, 0.6204], ["La", 0.1011, 0.9405, 0.8712], ["O", 0.8379, 0.244, 0.8001], ["La", 0.2574, 0.9309, 0.6486], ["La", 0.1242, 0.5182, 0.7962], ["O", 0.828, 0.3212, 0.7328], ["O", 0.5848, 0.8106, 0.8141], ["La", 0.093, 0.1346, 0.8111], ["O", 0.8713, 0.0028, 0.7992], ["O", 0.9874, 0.1183, 0.7193], ["O", 0.9377, 0.8226, 0.7429], ["O", 0.9244, 0.5673, 0.7833], ["La", 0.0374, 0.1361, 0.6495], ["La", 0.3575, 0.9686, 0.9306], ["La", 0.6768, 0.825, 0.8699], ["O", 0.1511, 0.5762, 0.7274], ["La", 0.1626, 0.0426, 0.724], ["O", 0.8182, 0.9428, 0.6671], ["La", 0.3787, 0.3421, 0.7733], ["La", 0.2775, 0.5424, 0.6429], ["O", 0.9504, 0.4328, 0.963], ["O", 0.099, 0.4615, 0.8443], ["O", 0.6134, 0.9833, 0.7008], ["O", 0.3603, 0.485, 0.6825], ["O", 0.267, 0.1049, 0.9028], ["O", 0.1147, 0.183, 0.8589]]}, "structure_after_r2scan": {"lattice_angstrom": [[9.567, 5.524, 0.0], [-9.567, 5.524, 0.0], [0.0, 0.0, 48.211]], "sites_fractional": [["Ga", 0.0105, 0.5005, 0.5829], ["Ga", 0.1593, 0.8296, 0.5821], ["Ga", 0.9953, 0.9963, 0.5833], ["Ga", 0.1649, 0.3271, 0.5837], ["Ga", 0.334, 0.6696, 0.5732], ["Ga", 0.3278, 0.1601, 0.5832], ["Ga", 0.4992, 0.5022, 0.5839], ["Ga", 0.6673, 0.834, 0.5836], ["Ga", 0.4936, 0.0011, 0.5835], ["Ga", 0.6661, 0.336, 0.5853], ["Ga", 0.8356, 0.6645, 0.5739], ["Ga", 0.831, 0.1667, 0.5864], ["N", 0.1666, 0.6684, 0.5671], ["N", 0.3274, 0.9953, 0.5684], ["N", 0.1633, 0.1617, 0.569], ["N", 0.3318, 0.4994, 0.5688], ["N", 0.5029, 0.8368, 0.5686], ["N", 0.4977, 0.3335, 0.5702], ["N", 0.6669, 0.6662, 0.5689], ["N", 0.8304, 0.0014, 0.5697], ["N", 0.6647, 0.1684, 0.5708], ["N", 0.8384, 0.4976, 0.5693], ["N", 0.9977, 0.8343, 0.5669], ["N", 0.9989, 0.3285, 0.5696], ["Ga", 0.1643, 0.667, 0.527], ["Ga", 0.333, 1.0, 0.5286], ["Ga", 0.1664, 0.1657, 0.5289], ["Ga", 0.3325, 0.4969, 0.5278], ["Ga", 0.5031, 0.837, 0.5277], ["Ga", 0.4997, 0.3326, 0.5295], ["Ga", 0.6647, 0.6669, 0.5278], ["Ga", 0.8337, 0.0017, 0.5294], ["Ga", 0.6674, 0.1673, 0.5299], ["Ga", 0.8335, 0.4966, 0.528], ["Ga", 0.0017, 0.8362, 0.527], ["Ga", 0.9993, 0.331, 0.5293], ["N", 0.0, 0.5, 0.5148], ["N", 0.1667, 0.8333, 0.5148], ["N", 0.0, 0.0, 0.5148], ["N", 0.1667, 0.3333, 0.5148], ["N", 0.3333, 0.6667, 0.5148], ["N", 0.3333, 0.1667, 0.5148], ["N", 0.5, 0.5, 0.5148], ["N", 0.6667, 0.8333, 0.5148], ["N", 0.5, 0.0, 0.5148], ["N", 0.6667, 0.3333, 0.5148], ["N", 0.8333, 0.6667, 0.5148], ["N", 0.8333, 0.1667, 0.5148], ["Ga", 0.0, 0.5, 0.4742], ["Ga", 0.1667, 0.8333, 0.4742], ["Ga", 0.0, 0.0, 0.4742], ["Ga", 0.1667, 0.3333, 0.4742], ["Ga", 0.3333, 0.6667, 0.4742], ["Ga", 0.3333, 0.1667, 0.4742], ["Ga", 0.5, 0.5, 0.4742], ["Ga", 0.6667, 0.8333, 0.4742], ["Ga", 0.5, 0.0, 0.4742], ["Ga", 0.6667, 0.3333, 0.4742], ["Ga", 0.8333, 0.6667, 0.4742], ["Ga", 0.8333, 0.1667, 0.4742], ["N", 0.1667, 0.6667, 0.461], ["N", 0.3333, 1.0, 0.461], ["N", 0.1667, 0.1667, 0.461], ["N", 0.3333, 0.5, 0.461], ["N", 0.5, 0.8333, 0.461], ["N", 0.5, 0.3333, 0.461], ["N", 0.6667, 0.6667, 0.461], ["N", 0.8333, 1.0, 0.461], ["N", 0.6667, 0.1667, 0.461], ["N", 0.8333, 0.5, 0.461], ["N", 0.0, 0.8333, 0.461], ["N", 1.0, 0.3333, 0.461], ["Ga", 0.1667, 0.6667, 0.4204], ["Ga", 0.3333, 1.0, 0.4204], ["Ga", 0.1667, 0.1667, 0.4204], ["Ga", 0.3333, 0.5, 0.4204], ["Ga", 0.5, 0.8333, 0.4204], ["Ga", 0.5, 0.3333, 0.4204], ["Ga", 0.6667, 0.6667, 0.4204], ["Ga", 0.8333, 1.0, 0.4204], ["Ga", 0.6667, 0.1667, 0.4204], ["Ga", 0.8333, 0.5, 0.4204], ["Ga", 0.0, 0.8333, 0.4204], ["Ga", 1.0, 0.3333, 0.4204], ["N", 0.0, 0.5, 0.4071], ["N", 0.1667, 0.8333, 0.4071], ["N", 0.0, 0.0, 0.4071], ["N", 0.1667, 0.3333, 0.4071], ["N", 0.3333, 0.6667, 0.4071], ["N", 0.3333, 0.1667, 0.4071], ["N", 0.5, 0.5, 0.4071], ["N", 0.6667, 0.8333, 0.4071], ["N", 0.5, 0.0, 0.4071], ["N", 0.6667, 0.3333, 0.4071], ["N", 0.8333, 0.6667, 0.4071], ["N", 0.8333, 0.1667, 0.4071], ["Ga", 0.0, 0.5, 0.3665], ["Ga", 0.1667, 0.8333, 0.3665], ["Ga", 0.0, 0.0, 0.3665], ["Ga", 0.1667, 0.3333, 0.3665], ["Ga", 0.3333, 0.6667, 0.3665], ["Ga", 0.3333, 0.1667, 0.3665], ["Ga", 0.5, 0.5, 0.3665], ["Ga", 0.6667, 0.8333, 0.3665], ["Ga", 0.5, 0.0, 0.3665], ["Ga", 0.6667, 0.3333, 0.3665], ["Ga", 0.8333, 0.6667, 0.3665], ["Ga", 0.8333, 0.1667, 0.3665], ["N", 0.1667, 0.6667, 0.3532], ["N", 0.3333, 1.0, 0.3532], ["N", 0.1667, 0.1667, 0.3532], ["N", 0.3333, 0.5, 0.3532], ["N", 0.5, 0.8333, 0.3532], ["N", 0.5, 0.3333, 0.3532], ["N", 0.6667, 0.6667, 0.3532], ["N", 0.8333, 1.0, 0.3532], ["N", 0.6667, 0.1667, 0.3532], ["N", 0.8333, 0.5, 0.3532], ["N", 0.0, 0.8333, 0.3532], ["N", 1.0, 0.3333, 0.3532], ["H", 0.3333, 1.0, 0.3321], ["H", 0.1667, 0.1667, 0.3321], ["H", 0.3333, 0.5, 0.3321], ["H", 0.5, 0.8333, 0.3321], ["H", 0.6667, 0.6667, 0.3321], ["H", 0.6667, 0.1667, 0.3321], ["H", 0.8333, 0.5, 0.3321], ["H", 0.0, 0.8333, 0.3321], ["H", 1.0, 0.3333, 0.3321], ["Ga", 0.9906, 0.4889, 0.9987], ["Ga", 0.1687, 0.836, 0.9979], ["Ga", 0.0001, 0.003, 0.9989], ["Ga", 0.1703, 0.3379, 0.9986], ["Ga", 0.331, 0.6677, 0.0083], ["Ga", 0.3333, 0.1685, 0.9975], ["Ga", 0.5067, 0.501, 0.9982], ["Ga", 0.6582, 0.8269, 0.0007], ["Ga", 0.5036, 0.0043, 0.9984], ["Ga", 0.6621, 0.3369, 0.9961], ["Ga", 0.8399, 0.6663, 0.9973], ["Ga", 0.8338, 0.166, 0.0081], ["N", 0.1592, 0.6615, 0.0127], ["N", 0.3357, 0.0027, 0.0122], ["N", 0.1676, 0.1693, 0.0124], ["N", 0.3401, 0.5037, 0.0133], ["N", 0.4975, 0.8371, 0.0146], ["N", 0.4986, 0.3326, 0.0126], ["N", 0.672, 0.6658, 0.0128], ["N", 0.8283, 0.9952, 0.0137], ["N", 0.6689, 0.1735, 0.0128], ["N", 0.8293, 0.4974, 0.0124], ["N", 0.003, 0.8367, 0.0122], ["N", 0.003, 0.3322, 0.0144], ["Ga", 0.163, 0.6664, 0.054], ["Ga", 0.3332, 0.0009, 0.0527], ["Ga", 0.1674, 0.1668, 0.0528], ["Ga", 0.3349, 0.4982, 0.0542], ["Ga", 0.5017, 0.8361, 0.0549], ["Ga", 0.4997, 0.3327, 0.0528], ["Ga", 0.6679, 0.6654, 0.053], ["Ga", 0.8333, 0.9975, 0.0545], ["Ga", 0.6647, 0.1685, 0.0539], ["Ga", 0.8314, 0.4995, 0.0527], ["Ga", 0.9999, 0.8333, 0.0528], ["Ga", 0.0026, 0.3354, 0.0547], ["N", 0.0, 0.5, 0.0671], ["N", 0.1667, 0.8333, 0.0671], ["N", 0.0, 0.0, 0.0671], ["N", 0.1667, 0.3333, 0.0671], ["N", 0.3333, 0.6667, 0.0671], ["N", 0.3333, 0.1667, 0.0671], ["N", 0.5, 0.5, 0.0671], ["N", 0.6667, 0.8333, 0.0671], ["N", 0.5, 0.0, 0.0671], ["N", 0.6667, 0.3333, 0.0671], ["N", 0.8333, 0.6667, 0.0671], ["N", 0.8333, 0.1667, 0.0671], ["Ga", 0.0, 0.5, 0.1077], ["Ga", 0.1667, 0.8333, 0.1077], ["Ga", 0.0, 0.0, 0.1077], ["Ga", 0.1667, 0.3333, 0.1077], ["Ga", 0.3333, 0.6667, 0.1077], ["Ga", 0.3333, 0.1667, 0.1077], ["Ga", 0.5, 0.5, 0.1077], ["Ga", 0.6667, 0.8333, 0.1077], ["Ga", 0.5, 0.0, 0.1077], ["Ga", 0.6667, 0.3333, 0.1077], ["Ga", 0.8333, 0.6667, 0.1077], ["Ga", 0.8333, 0.1667, 0.1077], ["N", 0.1667, 0.6667, 0.121], ["N", 0.3333, 1.0, 0.121], ["N", 0.1667, 0.1667, 0.121], ["N", 0.3333, 0.5, 0.121], ["N", 0.5, 0.8333, 0.121], ["N", 0.5, 0.3333, 0.121], ["N", 0.6667, 0.6667, 0.121], ["N", 0.8333, 1.0, 0.121], ["N", 0.6667, 0.1667, 0.121], ["N", 0.8333, 0.5, 0.121], ["N", 0.0, 0.8333, 0.121], ["N", 1.0, 0.3333, 0.121], ["Ga", 0.1667, 0.6667, 0.1616], ["Ga", 0.3333, 1.0, 0.1616], ["Ga", 0.1667, 0.1667, 0.1616], ["Ga", 0.3333, 0.5, 0.1616], ["Ga", 0.5, 0.8333, 0.1616], ["Ga", 0.5, 0.3333, 0.1616], ["Ga", 0.6667, 0.6667, 0.1616], ["Ga", 0.8333, 1.0, 0.1616], ["Ga", 0.6667, 0.1667, 0.1616], ["Ga", 0.8333, 0.5, 0.1616], ["Ga", 0.0, 0.8333, 0.1616], ["Ga", 1.0, 0.3333, 0.1616], ["N", 0.0, 0.5, 0.1749], ["N", 0.1667, 0.8333, 0.1749], ["N", 0.0, 0.0, 0.1749], ["N", 0.1667, 0.3333, 0.1749], ["N", 0.3333, 0.6667, 0.1749], ["N", 0.3333, 0.1667, 0.1749], ["N", 0.5, 0.5, 0.1749], ["N", 0.6667, 0.8333, 0.1749], ["N", 0.5, 0.0, 0.1749], ["N", 0.6667, 0.3333, 0.1749], ["N", 0.8333, 0.6667, 0.1749], ["N", 0.8333, 0.1667, 0.1749], ["Ga", 0.0, 0.5, 0.2155], ["Ga", 0.1667, 0.8333, 0.2155], ["Ga", 0.0, 0.0, 0.2155], ["Ga", 0.1667, 0.3333, 0.2155], ["Ga", 0.3333, 0.6667, 0.2155], ["Ga", 0.3333, 0.1667, 0.2155], ["Ga", 0.5, 0.5, 0.2155], ["Ga", 0.6667, 0.8333, 0.2155], ["Ga", 0.5, 0.0, 0.2155], ["Ga", 0.6667, 0.3333, 0.2155], ["Ga", 0.8333, 0.6667, 0.2155], ["Ga", 0.8333, 0.1667, 0.2155], ["N", 0.1667, 0.6667, 0.2288], ["N", 0.3333, 1.0, 0.2288], ["N", 0.1667, 0.1667, 0.2288], ["N", 0.3333, 0.5, 0.2288], ["N", 0.5, 0.8333, 0.2288], ["N", 0.5, 0.3333, 0.2288], ["N", 0.6667, 0.6667, 0.2288], ["N", 0.8333, 1.0, 0.2288], ["N", 0.6667, 0.1667, 0.2288], ["N", 0.8333, 0.5, 0.2288], ["N", 0.0, 0.8333, 0.2288], ["N", 1.0, 0.3333, 0.2288], ["H", 0.3333, 1.0, 0.2499], ["H", 0.1667, 0.1667, 0.2499], ["H", 0.3333, 0.5, 0.2499], ["H", 0.5, 0.8333, 0.2499], ["H", 0.6667, 0.6667, 0.2499], ["H", 0.6667, 0.1667, 0.2499], ["H", 0.8333, 0.5, 0.2499], ["H", 0.0, 0.8333, 0.2499], ["H", 1.0, 0.3333, 0.2499], ["O", 0.934, 0.5934, 0.6789], ["O", 0.3437, 0.4062, 0.916], ["O", 0.5886, 0.1141, 0.9043], ["La", 0.4644, 0.3353, 0.6457], ["O", 0.5796, 0.3337, 0.6881], ["O", 0.4659, 0.4054, 0.8251], ["La", 0.732, 0.3818, 0.7949], ["O", 0.6155, 0.7927, 0.9645], ["O", 0.5586, 0.1189, 0.811], ["La", 0.3447, 0.3899, 0.8689], ["La", 0.9307, 0.3036, 0.8673], ["La", 0.9361, 0.5802, 0.7256], ["O", 0.6704, 0.989, 0.7654], ["O", 0.5412, 0.0239, 0.9618], ["La", 0.169, 0.3933, 0.7126], ["O", 0.3526, 0.7729, 0.6664], ["O", 0.9735, 0.9651, 0.6203], ["O", 0.3371, 0.9651, 0.8551], ["O", 0.7409, 0.6922, 0.8389], ["La", 0.3719, 0.8053, 0.714], ["O", 0.0862, 0.9401, 0.8229], ["O", 0.8261, 0.1682, 0.6249], ["O", 0.8746, 0.4264, 0.9026], ["O", 0.575, 0.3983, 0.8937], ["O", 0.1292, 0.3259, 0.7733], ["La", 0.4181, 0.6277, 0.9367], ["La", 0.8998, 0.1898, 0.7553], ["O", 0.6061, 0.742, 0.9087], ["La", 0.773, 0.2395, 0.9351], ["O", 0.0612, 0.5101, 0.619], ["O", 0.7462, 0.0793, 0.8511], ["O", 0.6507, 0.6716, 0.7817], ["O", 0.3617, 0.8005, 0.7688], ["O", 0.6553, 0.8179, 0.6212], ["Zr", 0.5476, 0.6179, 0.8207], ["O", 0.7221, 0.6924, 0.6902], ["La", 0.7719, 0.8946, 0.7138], ["Zr", 0.4784, 0.3334, 0.9327], ["La", 0.8953, 0.7939, 0.789], ["La", 0.256, 0.6997, 0.8621], ["O", 0.2851, 0.7189, 0.9154], ["O", 0.6316, 0.3253, 0.9578], ["O", 0.3171, 0.3131, 0.7287], ["O", 0.5274, 0.7175, 0.7313], ["O", 0.3319, 0.1739, 0.9591], ["O", 0.2499, 0.1179, 0.7799], ["O", 0.8923, 0.8624, 0.892], ["La", 0.3101, 0.9531, 0.8034], ["O", 0.762, 0.3862, 0.8456], ["O", 0.6826, 0.3772, 0.6225], ["La", 0.0423, 0.6288, 0.9317], ["O", 0.1893, 0.8262, 0.9609], ["O", 0.5109, 0.4921, 0.9601], ["O", 0.457, 0.6338, 0.8567], ["La", 0.8025, 0.5648, 0.8739], ["Zr", 0.7031, 0.0519, 0.8099], ["La", 0.888, 0.4135, 0.6508], ["La", 0.8088, 0.7623, 0.6459], ["O", 0.5849, 0.3648, 0.7545], ["O", 0.9358, 0.2004, 0.9104], ["O", 0.9781, 0.0199, 0.9618], ["La", 0.544, 0.5036, 0.7118], ["O", 0.3271, 0.1398, 0.6208], ["Zr", 0.5293, 0.7748, 0.7718], ["O", 0.0541, 0.7136, 0.8834], ["La", 0.1247, 0.2, 0.9308], ["O", 0.3478, 0.9992, 0.7182], ["O", 0.0753, 0.3825, 0.6699], ["O", 0.3859, 0.5783, 0.791], ["O", 0.4669, 0.9792, 0.6206], ["O", 0.1835, 0.3734, 0.9621], ["La", 0.584, 0.1891, 0.7213], ["O", 0.4975, 0.5245, 0.6212], ["O", 0.8688, 0.6743, 0.9595], ["O", 0.165, 0.0508, 0.6757], ["La", 0.5416, 0.1816, 0.8646], ["O", 0.1071, 0.7932, 0.6179], ["La", 0.6267, 0.9717, 0.65], ["La", 0.8032, 0.8184, 0.9378], ["O", 0.2002, 0.7256, 0.8183], ["O", 0.1941, 0.3239, 0.6207], ["La", 0.1226, 0.9568, 0.8707], ["O", 0.8483, 0.2589, 0.7988], ["La", 0.2558, 0.9297, 0.6488], ["La", 0.1588, 0.5625, 0.7859], ["O", 0.8311, 0.3347, 0.7341], ["O", 0.5862, 0.8363, 0.8157], ["La", 0.0967, 0.1559, 0.8123], ["O", 0.88, 0.0185, 0.7986], ["O", 0.0026, 0.1438, 0.716], ["O", 0.9486, 0.8537, 0.7418], ["O", 0.9238, 0.5897, 0.7791], ["La", 0.0402, 0.1464, 0.6529], ["La", 0.3744, 0.975, 0.93], ["La", 0.7019, 0.8533, 0.8686], ["O", 0.1476, 0.585, 0.7321], ["La", 0.1688, 0.0564, 0.7244], ["O", 0.8233, 0.9512, 0.6683], ["La", 0.3824, 0.3546, 0.7742], ["La", 0.2806, 0.546, 0.6437], ["O", 0.9529, 0.4416, 0.9625], ["O", 0.1423, 0.4619, 0.8499], ["O", 0.6146, 0.0003, 0.7], ["O", 0.3689, 0.466, 0.6791], ["O", 0.3295, 0.1466, 0.9045], ["O", 0.1363, 0.183, 0.8606]]}, "definitions": "The barrier for holes is the channel's valence edge less the insulator's, and that for electrons is the insulator's conduction edge less the channel's. By our own rule, the glass's valence edge passes over one filled level for every 20 anions, which in oxides usually puts it 0.2 to 0.7 eV under the highest, and with nitrogen can put it further. Its conduction edge passes over up to as many empty levels that are spread over fewer than ten atoms.", "run_times": ["r²SCAN and HSE06 on the channel's crystal (4 atoms): 11 s on 16 vCPUs (Intel Xeon).", "melt, quench and vibrations of the glass with PET-MAD, 6 runs (92 atoms): 1,346 to 2,226 s each on 4 vCPUs (AMD EPYC).", "r²SCAN relaxation of the glass in the DFT code, 6 runs (92 atoms): 296 to 988 s each on 16 vCPUs (AMD EPYC, Intel Xeon).", "levels of the glass in the DFT code, once with HSE06 and twice with dielectric-dependent PBE0, 6 runs (92 atoms): 270 to 587 s each on 16 vCPUs (AMD EPYC, Intel Xeon).", "melt and quench of the insulator on the channel with PET-MAD, 10 runs (274 atoms): 1,052 to 1,967 s each on 16 vCPUs (AMD EPYC).", "r²SCAN relaxation of the stack in the DFT code, 10 runs (364 atoms): 692 to 1,546 s each on 16 vCPUs (AMD EPYC, Intel Xeon)."]}